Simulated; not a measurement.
{"formula": "TlLuTe2", "space_group": "R-3m", "property": "refractive index and optical absorption", "method": {"name": "r²SCAN+rVV10 by independent particles, moved to HSE06's gap, without excitons, local fields, phonons or spin–orbit coupling", "program": "dft", "known_error": "In our tests on 54 crystals with direct gaps over 1.2 eV, it missed the refractive index measured below the gap by 3% on average, while Abbe numbers were about a quarter too high, and absorption near the edge was often only half the measured."}, "notes": ["If p, d or f levels of Tl and Te form a band edge, spin–orbit coupling mixes them, which can brighten a weak or forbidden transition, though not one that parity forbids.", "The onsets share the error of HSE06's gap. In our tests on 56 compounds of Tl, Pb or Bi, HSE06 without spin–orbit coupling missed the measured gap by 0.5 eV on average, and was usually too wide.", "Coordinates of k are in the reciprocal axes of the conventional cell.", "The remaining notes are on the crystal's structure and ground state.", "Without spin–orbit coupling, a narrow gap in r²SCAN+rVV10 of a compound of Sb, Te, Hg or Tl can be too wide as well as too narrow.", "With spin–orbit coupling a gap in r²SCAN+rVV10 is usually too narrow, so it needn't be nearer the real one than the gap without."], "caution": "Some of these results are doubtful; see the notes after them.", "structure": {"cell": {"a": 4.336, "c": 24.289}, "sites": [["Tl", "3a", 0, 0, 0], ["Lu", "3b", 0, 0, 0.5], ["Te", "6c", 0, 0, 0.2369]], "relaxed_in": "r²SCAN+rVV10", "starting_structure": "a calculated one from the Materials Project"}, "values": {"refractive_index_at_long_wavelengths": 2.99, "electronic_permittivity": 8.97, "refractive_index_at_589_nm": 3.4, "refractive_index_at_589_nm_by_polarisation": {"across c": 3.37, "along c": 3.47}, "birefringence_at_long_wavelengths": 0.102, "birefringence_at_589_nm": 0.107, "abbe_number": null, "onset_of_direct_absorption_at_1_per_μm_eV": 2.61, "onset_above_band_gap_eV": 1.65, "onset_of_direct_absorption_at_10_per_μm_eV": 3.07, "direct_absorption_at_589_nm_per_μm": 0, "efficiency_of_an_ideal_solar_cell_0.5_μm_thick_by_direct_absorption_percent": 3.2}, "ground_state": {"method": "r²SCAN+rVV10", "program": "dft", "energy_above_hull_meV_per_atom": 0, "magnetic_order": "none"}, "notes_on_the_results": {"notes": ["Every transition is moved up by 0.29 eV, which makes the least direct gap 2.07 eV, as in HSE06. The band gap in HSE06 is 0.96 eV, and without phonons nothing is absorbed between the two.", "The transition across r²SCAN+rVV10's least direct gap, at the zone-boundary point k = (0, 0, 1.5), is forbidden or nearly so: its Kane energy 2|p|²/m is under 0.01 eV. The first transition at that point whose mean Kane energy is 1 eV or more lies 1.00 eV higher.", "Direct absorption that is under 1 per μm, but can still matter in a thick piece, begins at the least direct gap of 2.07 eV.", "The polarisations' onsets lie close together: their spread, from where one reaches 1 per μm to where all do, is 0.02 eV.", "Up to 9 eV, the mean ε₂, smoothed, has peaks of 16 at 3.3 eV, 22 at 4.2 eV and 3.7 at 7.6 eV.", "The mean index rises by 0.4656 from 656 to 486 nm, for an Abbe number of 5.2, which doesn't count, since the crystal absorbs at or near those wavelengths.", "Sunlight (AM1.5G) offers 50.4 mA/cm² above the band gap of 0.96 eV, of which a film 500 nm thick on a mirror, with no reflection at its front, absorbs 5.6 by direct transitions. With only the radiative loss of a perfect absorber with that gap, a film's efficiency would be 3.2%. With so indirect a gap a real film also absorbs with a phonon's help, as silicon does, and could be far more efficient.", "Spin–orbit coupling, which is left out, narrows the least direct gap by 0.27 eV, and may move the onsets by as much."]}, "run_times": {"this_property": ["HSE06 single point with band energies (4 atoms, 108 k-points, bands at 4 k-points): 14 s on 16 vCPUs (AMD EPYC).", "r²SCAN+rVV10 single point with independent-particle optics, 2 runs (4 atoms, 256 k-points): 12 s (1 k-point for the optics, 14 empty bands) and 3.9 min (29 empty bands) on 4 vCPUs (AMD EPYC).", "Together these used 20 vCPU-minutes."]}}